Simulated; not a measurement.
{"reaction": "[Ti(OiPr)4]2 → 2 Ti(OiPr)4", "what": "Splitting the dimer of tetraisopropoxotitanium (TTIP), in the gas", "ligands": {"OiPr": "isopropoxo"}, "about": "Each species is calculated as one uncharged molecule in vacuum, in its lowest form found, whatever its form in a real solid, liquid or vapour. Molecules are chosen to fill series, and some have never been made.", "series": ["Splitting the dimer of M(OiPr)4, in the gas", "Splitting the dimer of TiZ4, in the gas"], "method": {"program": "The DFT code, in Gaussian basis sets, with all electrons and scalar relativity (X2C).", "structures": "Shapes, conformers and spins were searched with the learned potential OrbMol-v2. The lowest few of each spin were then relaxed in PBE0-D3(BJ), which also gave the harmonic vibrations. That used x2c-TZVPPall on C and H, and the energies' basis on other atoms.", "energies": "Single points on those structures, each with a search for lower electronic states, in x2c-TZVPPall (quadruple zeta from K on) with added diffuse functions, and with no counterpoise correction. Open shells are unrestricted, and so is a singlet where that lowers it. Each species has the spin that is lowest in ωB97M-V, which is the main method. ωB97M(2) is a double hybrid.", "thermal_terms": "An ideal gas at 1 bar, of rigid rotors with PBE0-D3(BJ)'s unscaled harmonic vibrations. The entropy of modes under about 100 cm⁻¹ is damped by Grimme's formula. Only one conformer counts, so entropies and free energies of floppy molecules are rough. All the methods share these terms, and the spin–orbit shift.", "charges_and_bond_orders": "Intrinsic charges and spin populations come from the DFT code's own form of intrinsic atomic orbitals, and bond orders are Wiberg–Mayer indices in similar orbitals.", "spin_orbit_coupling": "Only degenerate radicals' first-order lowering is counted, from their PBE0 orbitals, or for a free atom from the DFT code's built-in PBE atom."}, "check_against_measurements": "This reaction counts as unchecked, as the check had too few cases like it. On 20 measured enthalpies of splitting dimers (halides of Li, Na, K, Al, Ga, In, Sn and Fe, and Al2Me6), ωB97M-V is off by a mean of 5 kJ/mol (3.1%), and passes the marks that were set beforehand.", "check_of_the_search": "Of 139 random reactions that were searched again, with 2.5 times the effort and other random starts, 0 of 263 species and 2 of 32 saddles came out over 4 kJ/mol lower. The largest fall in a barrier was 41 kJ/mol (13%). The reaction enthalpies moved by a mean of 0.1 kJ/mol (0.04%). That leaves out 1 whose repeat hadn't ended.", "products_less_reactants": {"enthalpy_at_298_K_kJ_per_mol": {"ωB97M-V": 98.0, "PBE0-D3(BJ)": 80.3, "r²SCAN-D4": 80.8, "ωB97M(2)": 99.6}, "agreement": "The 4 values agree on its sign. They span 19 kJ/mol, or 20% of ωB97M-V's.", "its_parts_kJ_per_mol": {"ωB97M-V electronic energy": 104.2, "spin–orbit shift": 0.0, "PBE0-D3(BJ) zero-point energy": -8.2, "heating to 298 K": 1.9}, "PBE0-D3(BJ)_entropy_at_298_K_J_per_mol_K": 256, "ωB97M-V_Gibbs_energy_at_1_bar_kJ_per_mol": {"298 K": 22, "500 K": -28, "700 K": -74}, "D3(BJ)_dispersion's_part_of_PBE0's_value_kJ_per_mol": 71.0}, "ceilings_on_the_rate": {"method": "A rough ceiling, as no path was searched: the equilibrium constant, times the rate at which the two products would rejoin if every collision of hard spheres 5 Å across did so, and at most kT/h. A barrier to rejoining, a change of spin or the need to line up makes the real rate lower, perhaps by powers of ten. It's the forward rate alone, in the high-pressure limit, so a small molecule at a reactor's pressure can be far slower, and a surface far faster. The rates aren't checked against measurements, and an error of 10 kJ/mol changes one 8-fold at 300 °C. The methods share their entropies, whose error can be tenfold too, and isn't in the spread.", "200 °C": {"log10_of_the_rate_per_s": {"ωB97M-V": 11.5, "PBE0-D3(BJ)": 13.0, "r²SCAN-D4": 13.0, "ωB97M(2)": 11.4}, "spread_across_methods_in_powers_of_ten": 1.6, "at the cap that kT/h sets": ["PBE0-D3(BJ)", "r²SCAN-D4"], "in_ωB97M-V": {"set_by": "the products' parting", "ΔH_kJ_per_mol": 95, "log10_of_the_prefactor_of_exp(−ΔH/RT)_per_s": 22.0}}, "300 °C": "In every method it's at the cap that kT/h sets, 10^13.1 per s, so the energies don't limit it.", "400 °C": "In every method it's at the cap that kT/h sets, 10^13.1 per s, so the energies don't limit it."}, "species": [{"species": "[Ti(OiPr)4]2", "name": "tetraisopropoxotitanium dimer", "formula": "C24H56O8Ti2", "spin": "singlet", "starts_relaxed": {"by the learned potential": 112, "by DFT, until clearly higher": 4}, "in_PBE0-D3(BJ)": {"bonds_to_the_centre": [{"ligand": "OiPr", "count": 4, "distances_Å": {"Ti–O": 1.802}, "bond_order": 0.98, "relaxed_force_constant_N_per_m": 312, "ligand's_intrinsic_charge_e": -0.36}, {"ligand": "OiPr", "count": 2, "binds": "bridging", "distances_Å": {"Ti–O": [1.916, 2.181]}, "sum_of_those_bonds'_orders": 0.92, "ligand's_intrinsic_charge_e": -0.41}, {"ligand": "OiPr", "count": 2, "distances_Å": {"Ti–O": 1.812}, "bond_order": 0.94, "relaxed_force_constant_N_per_m": 293, "ligand's_intrinsic_charge_e": -0.38}], "angles_degrees": {"O–Ti–O": [72, 86, 87, 97, 98, 101, 114, 119, 120, 169]}, "distance_between_the_centres_Å": 3.297, "bond_order_between_the_centres": 0.0, "centre's_charge_e": {"intrinsic": 1.51, "Bader": 2.35}, "dipole_moment_D": 0.98, "highest_filled_level_eV": -7.21, "orbital_gap_eV": 6.38, "zero_point_energy_kJ_per_mol": 2071.7, "entropy_at_298_K_J_per_mol_K": 1118, "strongest_harmonic_infrared_bands_[cm⁻¹,km/mol]": [[567, 425], [1030, 754], [1172, 749], [1192, 464], [1208, 418]], "atoms_Å": "Ti 0.000 0.000 0.000; C -0.058 2.978 2.143; C -0.727 1.658 2.477; C -2.093 1.858 3.105; O -0.857 0.867 1.327; H -0.705 3.578 1.500; H 0.141 3.547 3.053; H 0.884 2.803 1.622; H -0.087 1.120 3.191; H -2.748 2.392 2.413; H -2.014 2.443 4.024; H -2.557 0.901 3.344; C -2.798 -1.798 1.104; C -1.414 -2.305 1.457; C -1.029 -2.009 2.891; O -0.443 -1.780 0.554; H -3.018 -2.027 0.062; H -2.862 -0.720 1.255; H -3.548 -2.283 1.733; H -1.397 -3.390 1.314; H -1.039 -0.936 3.081; H -0.033 -2.394 3.113; H -1.736 -2.485 3.573; C 2.799 0.065 2.329; C 2.862 0.157 0.815; C 4.004 1.037 0.346; O 1.657 0.665 0.309; H 2.662 1.057 2.764; H 3.719 -0.365 2.731; H 1.963 -0.564 2.642; H 3.009 -0.855 0.413; H 4.020 1.093 -0.743; H 4.964 0.645 0.689; H 3.882 2.049 0.738; C -1.128 3.031 -1.805; C -1.721 1.641 -1.930; C -3.059 1.517 -1.227; O -0.819 0.684 -1.446; H -0.161 3.080 -2.308; H -0.980 3.282 -0.753; H -1.790 3.777 -2.250; H -1.866 1.421 -2.997; H -2.942 1.719 -0.161; H -3.458 0.508 -1.343; H -3.780 2.225 -1.643; Ti 0.300 -3.131 -0.989; C 1.741 -6.309 -2.123; C 2.111 -4.944 -2.674; C 2.281 -4.969 -4.181; O 1.136 -3.998 -2.331; H 0.837 -6.679 -2.611; H 2.545 -7.025 -2.303; H 1.557 -6.246 -1.050; H 3.063 -4.636 -2.217; H 1.347 -5.275 -4.658; H 3.063 -5.675 -4.469; H 2.550 -3.983 -4.560; C 0.782 -1.046 -3.752; C 1.621 -0.820 -2.511; C 3.035 -1.346 -2.654; O 0.986 -1.384 -1.366; H -0.225 -0.660 -3.590; H 0.722 -2.110 -3.987; H 1.221 -0.525 -4.605; H 1.673 0.257 -2.322; H 3.031 -2.418 -2.844; H 3.613 -1.153 -1.750; H 3.535 -0.850 -3.488; C 3.320 -3.980 0.879; C 1.901 -3.888 1.412; C 1.645 -4.888 2.522; O 0.981 -4.106 0.378; H 3.512 -4.980 0.484; H 4.046 -3.775 1.669; H 3.476 -3.258 0.075; H 1.747 -2.874 1.808; H 0.618 -4.805 2.880; H 2.320 -4.718 3.363; H 1.797 -5.904 2.153; C -2.267 -5.704 -1.596; C -2.312 -4.275 -2.103; C -2.025 -4.177 -3.589; O -1.421 -3.476 -1.374; H -2.468 -5.734 -0.525; H -1.279 -6.134 -1.771; H -3.009 -6.321 -2.107; H -3.317 -3.872 -1.915; H -1.025 -4.558 -3.804; H -2.072 -3.138 -3.917; H -2.754 -4.755 -4.161"}}, {"species": "Ti(OiPr)4", "name": "tetraisopropoxotitanium (TTIP)", "formula": "C12H28O4Ti", "spin": "singlet", "starts_relaxed": {"by the learned potential": 56, "by DFT, until clearly higher": 2}, "in_PBE0-D3(BJ)": {"bonds_to_the_centre": [{"ligand": "OiPr", "count": 4, "distances_Å": {"Ti–O": 1.792}, "bond_order": 0.98, "relaxed_force_constant_N_per_m": 344, "ligand's_intrinsic_charge_e": -0.37}], "angles_degrees": {"O–Ti–O": [108, 109, 110, 111]}, "centre's_charge_e": {"intrinsic": 1.48, "Bader": 2.32}, "dipole_moment_D": 1.73, "highest_filled_level_eV": -7.33, "orbital_gap_eV": 6.83, "zero_point_energy_kJ_per_mol": 1031.8, "entropy_at_298_K_J_per_mol_K": 687, "strongest_harmonic_infrared_bands_[cm⁻¹,km/mol]": [[626, 299], [1033, 577], [1175, 992], [1192, 406], [3129, 300]], "atoms_Å": "Ti 0.000 0.000 0.000; C -1.862 -3.023 0.758; C -2.476 -1.800 0.104; C -2.776 -2.026 -1.366; O -1.633 -0.690 0.260; H -2.532 -3.881 0.680; H -1.664 -2.831 1.813; H -0.916 -3.273 0.273; H -3.416 -1.559 0.619; H -3.481 -2.850 -1.496; H -3.209 -1.130 -1.812; H -1.857 -2.272 -1.905; C -1.978 2.315 -1.919; C -0.645 1.803 -2.430; C -0.793 0.951 -3.676; O 0.007 1.066 -1.431; H -1.836 2.925 -1.026; H -2.628 1.476 -1.659; H -2.476 2.921 -2.678; H -0.002 2.662 -2.665; H -1.430 0.089 -3.467; H 0.180 0.590 -4.010; H -1.245 1.527 -4.486; C 3.101 -0.879 -1.675; C 2.093 -1.902 -1.184; C 1.335 -2.549 -2.328; O 1.195 -1.304 -0.287; H 3.828 -1.343 -2.345; H 2.588 -0.080 -2.215; H 3.637 -0.438 -0.834; H 2.626 -2.684 -0.627; H 0.795 -1.788 -2.896; H 2.019 -3.064 -3.005; H 0.615 -3.275 -1.948; C 0.696 3.345 1.372; C 1.264 2.027 1.865; C 2.691 1.812 1.394; O 0.444 0.967 1.453; H 0.702 3.369 0.280; H -0.332 3.468 1.716; H 1.288 4.185 1.740; H 1.254 2.027 2.963; H 3.351 2.590 1.784; H 2.736 1.841 0.302; H 3.061 0.842 1.730"}}], "notes_on_the_results": {"remarks": ["The dimer is bridged by 2 OiPr."]}, "run_times": ["search over shapes, conformers and spins, with the learned potential OrbMol-v2, 2 runs (45 to 90 atoms): 1,999 to 6,714 s each on 4 vCPUs (AMD EPYC).", "PBE0-D3(BJ) relaxations and vibrations, in the DFT code (90 atoms): 413 s on one H200.", "single points in four functionals, with PBE0's charges and bond orders, in the DFT code (90 atoms): 94 s on one H200.", "PBE0-D3(BJ) relaxations and vibrations, in the DFT code (45 atoms): 665 s on 16 vCPUs (AMD EPYC).", "single points in four functionals, with PBE0's charges and bond orders, in the DFT code (45 atoms): 293 s on 16 vCPUs (AMD EPYC)."]}